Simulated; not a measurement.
{"material": "Fm-3m HfB₁₂(100) on Fm-3m HoAs(100)", "family": "joints between two conductors", "design": {"substrate": "HoAs", "film": "HfB12", "fit": 1}, "method": "One abrupt interface between two stoichiometric slabs in vacuum, at 0 K, with the film strained to the substrate. Indices are on the axes of each space group's standard setting. Each crystal was relaxed beforehand in r²SCAN+rVV10 in VASP. The learned potential PET-MAD ranked its faces and endings, and with D3 chose the arrangement, and but for magnetic metals and some other magnets set the film's thinning and inner displacements and each slab's far face, which DFT holds as they are. r²SCAN+rVV10 in our DFT code (PAW, 480 eV, dipole correction) relaxed up to 6 Å on each side of the interface, and the same atoms of each slab alone, for up to three pairs of endings. The values are those of the pair with the highest work of separation less the cost of its two cuts, which is the potential's less what the bare slabs gain in DFT.", "check_against_measurements": {"summary": "The works were compared with published values for 30 pairs. The 6 pairs of solid elements, whose values rest on estimated surface energies, were 0.27 J/m² off (root mean square), but the 24 of a metal on a carbide, nitride or boride, mostly measured as liquid drops and then raised by 28% (the median by which the solid metals' calculated surface energies exceed their liquids' measured surface tensions), were 1.3 J/m² too high on average, and their differences hardly beat predicting none (1.15 against 1.26 J/m²). The work functions of 41 faces, nearly all of elements, were 0.31 eV off, and 0.11 eV too low on average. Works between other compounds, and the distance, are unchecked. About a fifth of the library was added after this comparison: most of its magnets, ordered alloys and semimetals, every crystal of over 24 atoms, and those with Pr, Nd or a noble gas.", "properties": {"work of separation": {"bar": "missed, with an error in a change of 1.18 J/m², against a bar of 0.45 and 1.44 for predicting no change", "least_change_taken_as_resolved": "1.45 J/m²"}, "contact potential": {"bar": "missed, with an error in a change of 0.41 eV, against a bar of 0.30 and 0.82 for predicting no change", "least_change_taken_as_resolved": "0.45 eV"}}}, "known_limit": "Where our DFT code holds a lanthanide's 4f shell in the core, it uses pslibrary's PAW files with an added f projector. That projector was set by agreement with VASP, so a repeat in VASP isn't wholly independent.", "warnings": ["The 4f electrons of Ho are held in the core, as for a trivalent atom, by pslibrary's PAW files with an added f projector that was set by agreement with VASP.", "Nothing tests how far the two crystals would react in time, or whether this interface could be grown. Other faces, endings or oxygen contents can give very different values."], "caution": "Some of these results are doubtful; see the notes after them.", "substrate": {"formula": "HoAs", "space_group": "Fm-3m", "lattice_lengths_A": [5.763, 5.763, 5.763], "face": "(100)", "cells_in_the_ending": 1, "outer_planes_before_relaxing": "HoAs, HoAs at 2.9 Å", "on_the_relaxed_bare_face": "each element's outermost atom lies at a depth of 0.0 Å for As and 0.2 Å for Ho", "bare_work_function_eV": 4.02}, "film": {"formula": "HfB12", "space_group": "Fm-3m", "lattice_lengths_A": [7.364, 7.364, 7.364], "face": "(100)", "cells_in_the_ending": 1, "outer_planes_before_relaxing": "B₄, B₄ at 1.2 Å, HfB₄ at 2.4 Å", "on_the_relaxed_bare_face": "each element's outermost atom lies at a depth of 0.0 Å for B and 2.6 Å for Hf", "note": "The lattice lengths are the unstrained crystal's, and the bare levels the strained film's.", "bare_work_function_eV": 4.67}, "fit": "5 cells of HfB₁₂(100) on 8 of HoAs(100), with [031] along [001], in 132.9 Å² and 259 atoms; the film is strained by −1.0% and −1.0% in the plane and +0.7% along its normal", "values": {"work_of_separation_J_per_m2": 1.86, "shortest_distance_across_A": 2.1, "contact_potential_eV": 0.65}, "standard_errors": {"contact_potential_eV": 0.05}, "definitions": {"work_of_separation_J_per_m2": "The energy to part the interface into two relaxed slabs, with the film still strained.", "shortest_distance_across_A": "The shortest distance between an atom of the substrate and one of the film.", "contact_potential_eV": "The film's work function less the substrate's, on the bare faces that join.", "standard_errors": "Rough allowances for tied endings, a field in a slab, charge in r²SCAN's bands or a semimetal's gap on the k-mesh. They aren't statistical, and leave out the method's own error."}, "search": ["the learned potential PET-MAD, with D3's dispersion, relaxed 32 placings of 2 pairs of endings, and has a work of separation of 1.91 J/m² for this one", "HoAs ends, before relaxing and in one cell of its face, in HoAs, HoAs at 2.9 Å", "HfB₁₂ ends, before relaxing and in one cell of its face, in B₄, B₄ at 1.2 Å, HfB₄ at 2.4 Å", "the potential has no spin, and was given Y in place of Ho"], "other_endings": ["in the same DFT with HfB₁₂ ending in HfB₄, B₄ at 1.3 Å, B₄ at 2.4 Å, which ranks 0.59 J/m² behind: contact potential +0.14 eV and work of separation 1.25 J/m², with a bare work function of 4.16 eV for HfB₁₂ and B–As nearest across (its joined cell's furthest atom, of B, moved 0.53 Å)"], "bonding": "shortest distance across 2.10 Å (B–As, the film's atom first); contacts within 1.17 times their covalent radii and 0.7 Å of both atoms' shortest: B–As 7.5 per nm² at 2.10–2.27 Å, B–Ho 21.1 per nm² at 2.41–3.06 Å", "structure": {"cell_A": [[8.151, 8.151, 0.0], [-8.151, 8.151, 0.0], [0.0, 0.0, 34.56]], "symbols": "Ho As Ho As Ho As Ho As Ho As Ho As Ho As Ho As Ho As Ho As Ho As Ho As Ho As Ho As Ho As Ho As Ho As Ho As Ho As Ho As Ho As Ho As Ho As Ho As Ho As Ho As Ho As Ho As Ho As Ho As Ho As Ho As Hf B B B B B B B B B B B B Hf B B B B B B B B B B B B Hf B B B B B B B B B B B B Hf B B B B B B B B B B B B Hf B B B B B B B B B B B B Hf B B B B B B B B B B B B Hf B B B B B B B B B B B B Hf B B B B B B B B B B B B Hf B B B B B B B B B B B B Hf B B B B B B B B B B B B Hf B B B B B B B B B B B B Hf B B B B B B B B B B B B Hf B B B B B B B B B B B B Hf B B B B B B B B B B B B Hf B B B B B B B B B B B B", "substrate_atoms": 64, "positions_from_the_learned_potential_A": [[-2.04, 6.12, 7.05], [-4.08, 4.08, 6.91], [-4.08, 4.08, 9.85], [-2.04, 6.12, 9.88], [-2.03, 6.17, 12.76], [-4.07, 4.08, 12.62], [-4.07, 4.08, 15.39], [-2.0, 6.21, 15.63], [-2.04, 10.19, 7.05], [-4.08, 8.16, 6.91], [-4.08, 8.15, 9.85], [-2.04, 10.19, 9.88], [-2.06, 10.19, 12.78], [-4.09, 8.18, 12.76], [-4.08, 8.12, 15.71], [-2.0, 10.29, 15.79], [2.04, 2.04, 7.05], [-0.0, 0.01, 6.91], [-0.0, 0.0, 9.85], [2.04, 2.04, 9.88], [2.03, 2.06, 12.78], [0.0, 0.0, 12.82], [-8.14, 8.15, 15.79], [-6.06, 10.19, 15.7], [2.04, 6.12, 7.05], [-0.0, 4.08, 6.91], [-0.0, 4.08, 9.85], [2.04, 6.12, 9.88], [2.06, 6.11, 12.78], [-0.0, 4.09, 12.77], [-0.07, 4.04, 15.64], [2.0, 6.02, 15.8], [2.04, 10.19, 7.05], [-0.0, 8.16, 6.91], [-0.0, 8.15, 9.85], [2.04, 10.19, 9.88], [2.04, 10.14, 12.76], [0.0, 8.15, 12.75], [0.0, 8.16, 15.71], [2.01, 10.1, 15.63], [-6.12, 6.12, 7.05], [-0.0, 12.23, 6.91], [-0.0, 12.23, 9.85], [-6.12, 6.12, 9.88], [-6.1, 6.12, 12.76], [0.0, 12.21, 12.76], [0.08, 12.26, 15.64], [-6.01, 6.06, 15.66], [6.11, 6.12, 7.05], [4.07, 4.08, 6.91], [4.07, 4.08, 9.85], [6.11, 6.12, 9.88], [-2.03, 14.25, 12.77], [4.08, 4.08, 12.91], [4.07, 4.08, 16.25], [6.06, 6.11, 15.68], [-2.04, 2.04, 7.05], [4.07, 8.16, 6.91], [4.07, 8.15, 9.85], [-2.04, 2.04, 9.88], [6.1, 10.19, 12.76], [4.09, 8.13, 12.76], [4.09, 8.18, 15.73], [6.01, 10.25, 15.67], [0.79, 2.55, 27.11], [-1.76, 2.74, 27.36], [-1.07, 4.23, 27.65], [-7.6, 7.88, 27.45], [0.55, 4.97, 27.64], [-0.3, 4.67, 26.15], [-6.34, 8.58, 26.47], [2.93, 3.55, 26.36], [-1.31, 1.4, 26.4], [0.24, 3.59, 24.98], [-6.79, 9.51, 25.11], [1.93, 3.03, 25.06], [-0.33, 1.91, 25.09], [-0.82, 5.7, 23.77], [1.4, 4.11, 23.79], [0.27, 0.81, 23.82], [-0.87, 2.96, 23.79], [-5.71, 10.03, 23.81], [-6.79, 9.49, 22.54], [0.25, 3.55, 22.54], [-0.3, 1.89, 22.54], [1.92, 3.0, 22.54], [-6.28, 8.43, 21.35], [-0.27, 4.57, 21.31], [-1.28, 1.39, 21.22], [2.98, 3.55, 21.34], [0.89, 2.53, 20.32], [-2.09, 2.49, 20.08], [-1.45, 4.06, 20.09], [2.41, 4.66, 20.05], [0.8, 5.18, 20.03], [-0.47, 4.89, 18.68], [-6.12, 8.14, 18.61], [2.84, 3.5, 18.8], [-1.16, 1.46, 19.02], [0.19, 3.59, 18.02], [-6.67, 9.3, 17.52], [1.64, 2.86, 17.76], [0.09, 1.98, 17.91], [-2.47, 9.07, 27.11], [-5.02, 9.27, 27.36], [-4.33, 10.75, 27.65], [-2.71, 6.25, 27.45], [-2.71, 11.49, 27.64], [-3.56, 11.19, 26.15], [-1.45, 6.95, 26.47], [-0.33, 10.07, 26.36], [-4.57, 7.92, 26.4], [-3.02, 10.11, 24.98], [-1.9, 7.88, 25.11], [-1.33, 9.55, 25.06], [-3.59, 8.43, 25.09], [4.07, 4.07, 23.77], [-1.87, 10.63, 23.79], [-2.99, 7.33, 23.82], [-4.13, 9.49, 23.79], [-0.82, 8.4, 23.81], [-1.9, 7.86, 22.54], [-3.01, 10.07, 22.54], [-3.56, 8.41, 22.54], [-1.34, 9.52, 22.54], [-1.42, 6.85, 21.3], [-3.52, 11.09, 21.31], [-4.58, 7.91, 21.25], [-0.25, 10.04, 21.35], [-2.39, 9.03, 20.3], [-5.3, 9.01, 20.05], [-4.66, 10.57, 20.05], [-0.81, 11.11, 20.03], [-2.42, 11.64, 20.04], [-3.6, 11.23, 18.69], [-1.34, 6.56, 18.66], [-0.4, 9.88, 18.77], [-4.42, 7.94, 19.01], [-3.14, 10.05, 17.55], [-1.95, 7.48, 17.39], [-1.56, 9.17, 17.67], [-3.18, 8.47, 17.98], [-0.84, 13.96, 27.11], [4.76, 6.0, 27.36], [5.45, 7.49, 27.65], [-1.08, 11.14, 27.45], [7.07, 8.23, 27.64], [6.22, 7.93, 26.15], [0.18, 11.84, 26.47], [1.3, 14.96, 26.36], [-2.94, 12.81, 26.4], [6.76, 6.85, 24.98], [-0.27, 12.77, 25.11], [0.3, 14.45, 25.06], [-1.96, 13.32, 25.09], [5.7, 8.96, 23.77], [-0.24, 15.52, 23.79], [-1.36, 12.22, 23.82], [5.65, 6.22, 23.79], [0.81, 13.29, 23.81], [-0.27, 12.75, 22.54], [6.77, 6.81, 22.54], [-1.93, 13.3, 22.54], [0.29, 14.41, 22.54], [0.26, 11.72, 21.31], [6.24, 7.92, 21.4], [-2.98, 12.76, 21.33], [1.29, 14.92, 21.27], [-0.84, 13.76, 20.33], [4.69, 5.74, 20.05], [5.36, 7.3, 20.05], [-7.35, 7.97, 20.05], [7.26, 8.25, 20.05], [6.09, 8.17, 18.6], [0.45, 11.41, 18.68], [1.15, 14.83, 18.97], [-2.85, 12.81, 18.8], [6.65, 7.01, 17.51], [-0.21, 12.71, 18.01], [-0.1, 14.32, 17.88], [-1.65, 13.45, 17.75], [-4.1, 4.18, 27.11], [1.5, 12.53, 27.36], [2.19, 14.01, 27.65], [3.81, 9.51, 27.45], [-4.34, 6.6, 27.64], [-5.19, 6.3, 26.15], [5.07, 10.21, 26.47], [-1.96, 5.18, 26.36], [1.95, 11.18, 26.4], [-4.65, 5.22, 24.98], [4.62, 11.14, 25.11], [-2.96, 4.66, 25.06], [2.93, 11.69, 25.09], [-5.71, 7.33, 23.77], [-3.5, 5.74, 23.79], [3.53, 10.59, 23.82], [2.39, 12.75, 23.79], [-2.45, 3.51, 23.81], [4.62, 11.12, 22.54], [-4.64, 5.18, 22.54], [2.96, 11.67, 22.54], [-2.97, 4.63, 22.54], [5.2, 10.01, 21.43], [-5.2, 6.27, 21.42], [1.9, 11.12, 21.38], [-1.91, 5.18, 21.38], [4.06, 12.23, 20.36], [1.42, 12.24, 20.09], [2.04, 13.81, 20.08], [-2.54, 6.24, 20.1], [-4.18, 6.6, 20.09], [-5.31, 6.47, 18.65], [5.3, 9.82, 18.65], [-2.17, 5.07, 18.87], [2.16, 11.23, 18.87], [-4.89, 5.38, 17.46], [4.88, 10.92, 17.46], [-3.37, 4.47, 17.89], [3.36, 11.82, 17.89], [2.42, 7.44, 27.11], [-0.13, 7.63, 27.36], [0.56, 9.12, 27.65], [2.18, 4.62, 27.45], [2.18, 9.86, 27.64], [1.33, 9.56, 26.15], [3.44, 5.32, 26.47], [4.56, 8.44, 26.36], [0.32, 6.29, 26.4], [1.87, 8.48, 24.98], [2.99, 6.25, 25.11], [3.56, 7.92, 25.06], [1.3, 6.8, 25.09], [0.81, 10.59, 23.77], [3.03, 9.0, 23.79], [1.9, 5.7, 23.82], [0.76, 7.86, 23.79], [4.07, 6.77, 23.81], [2.99, 6.23, 22.54], [1.88, 8.44, 22.54], [1.33, 6.78, 22.54], [3.55, 7.89, 22.54], [3.52, 5.22, 21.3], [1.41, 9.45, 21.3], [0.23, 6.25, 21.35], [4.54, 8.38, 21.22], [2.34, 7.25, 20.29], [-0.31, 7.37, 20.05], [0.3, 8.93, 20.06], [4.19, 9.72, 20.09], [2.53, 10.07, 20.1], [1.33, 9.74, 18.66], [3.6, 5.09, 18.7], [4.4, 8.36, 19.05], [0.38, 6.42, 18.77], [1.95, 8.82, 17.39], [3.14, 6.25, 17.56], [3.17, 7.83, 18.0], [1.56, 7.12, 17.67]], "relaxed_positions_A": [[-2.04, 6.12, 7.05], [-4.08, 4.08, 6.91], [-4.08, 4.08, 9.85], [-2.04, 6.12, 9.88], [-2.05, 6.16, 12.73], [-4.08, 4.08, 12.62], [-4.08, 4.07, 15.39], [-1.98, 6.19, 15.59], [-2.04, 10.19, 7.05], [-4.08, 8.16, 6.91], [-4.08, 8.15, 9.85], [-2.04, 10.19, 9.88], [-2.06, 10.2, 12.74], [-4.07, 8.18, 12.73], [-4.05, 8.08, 15.64], [-1.96, 10.31, 15.73], [2.04, 2.04, 7.05], [-0.0, 0.01, 6.91], [-0.0, 0.0, 9.85], [2.04, 2.04, 9.88], [2.03, 2.04, 12.75], [-0.0, 0.0, 12.77], [-8.15, 8.16, 15.68], [-6.03, 10.15, 15.62], [2.04, 6.12, 7.05], [-0.0, 4.08, 6.91], [-0.0, 4.08, 9.85], [2.04, 6.12, 9.88], [2.05, 6.11, 12.74], [-0.01, 4.08, 12.74], [-0.1, 3.99, 15.59], [1.95, 5.99, 15.73], [2.04, 10.19, 7.05], [-0.0, 8.16, 6.91], [-0.0, 8.15, 9.85], [2.04, 10.19, 9.88], [2.04, 10.15, 12.73], [-0.0, 8.15, 12.7], [-0.0, 8.15, 15.56], [1.97, 10.11, 15.59], [-6.12, 6.12, 7.05], [-0.0, 12.23, 6.91], [-0.0, 12.23, 9.85], [-6.12, 6.12, 9.88], [-6.1, 6.12, 12.73], [0.0, 12.22, 12.74], [0.09, 12.31, 15.59], [-6.0, 6.09, 15.6], [6.11, 6.12, 7.05], [4.07, 4.08, 6.91], [4.07, 4.08, 9.85], [6.11, 6.12, 9.88], [-2.04, 14.27, 12.74], [4.07, 4.08, 12.89], [4.08, 4.08, 16.08], [6.03, 6.16, 15.61], [-2.04, 2.04, 7.05], [4.07, 8.16, 6.91], [4.07, 8.15, 9.85], [-2.04, 2.04, 9.88], [6.09, 10.19, 12.73], [4.07, 8.13, 12.73], [4.04, 8.23, 15.63], [5.99, 10.21, 15.6], [0.8, 2.56, 27.09], [-1.76, 2.75, 27.34], [-1.07, 4.24, 27.64], [-7.6, 7.89, 27.43], [0.55, 4.98, 27.63], [-0.3, 4.67, 26.14], [-6.34, 8.58, 26.46], [2.93, 3.56, 26.35], [-1.31, 1.41, 26.39], [0.24, 3.6, 24.97], [-6.79, 9.51, 25.09], [1.93, 3.04, 25.05], [-0.33, 1.91, 25.07], [-0.82, 5.7, 23.75], [1.4, 4.12, 23.77], [0.27, 0.81, 23.8], [-0.87, 2.97, 23.77], [-5.71, 10.04, 23.79], [-6.78, 9.49, 22.52], [0.26, 3.56, 22.52], [-0.3, 1.89, 22.52], [1.92, 3.01, 22.52], [-6.29, 8.49, 21.28], [-0.24, 4.58, 21.28], [-1.35, 1.35, 21.32], [2.97, 3.54, 21.3], [0.8, 2.5, 20.27], [-1.94, 2.47, 20.05], [-1.37, 4.05, 20.06], [2.44, 4.7, 20.0], [0.84, 5.23, 20.02], [-0.44, 4.89, 18.67], [-6.1, 8.16, 18.57], [2.8, 3.46, 18.79], [-1.18, 1.46, 18.85], [0.12, 3.56, 17.95], [-6.65, 9.3, 17.46], [1.59, 2.82, 17.79], [0.05, 1.96, 17.73], [-2.46, 9.08, 27.09], [-5.02, 9.27, 27.34], [-4.33, 10.76, 27.64], [-2.71, 6.26, 27.43], [-2.71, 11.5, 27.63], [-3.56, 11.19, 26.14], [-1.45, 6.95, 26.46], [-0.33, 10.08, 26.35], [-4.57, 7.93, 26.39], [-3.02, 10.12, 24.97], [-1.9, 7.88, 25.09], [-1.33, 9.56, 25.05], [-3.59, 8.43, 25.07], [4.07, 4.07, 23.75], [-1.86, 10.64, 23.77], [-2.99, 7.33, 23.8], [-4.13, 9.49, 23.77], [-0.81, 8.41, 23.79], [-1.89, 7.86, 22.52], [-3.0, 10.08, 22.52], [-3.56, 8.41, 22.52], [-1.34, 9.53, 22.52], [-1.39, 6.86, 21.29], [-3.53, 11.1, 21.31], [-4.62, 7.9, 21.3], [-0.26, 10.04, 21.34], [-2.47, 8.97, 20.3], [-5.21, 9.01, 20.03], [-4.59, 10.58, 20.01], [-0.85, 11.07, 20.02], [-2.46, 11.6, 20.01], [-3.65, 11.32, 18.57], [-1.31, 6.56, 18.61], [-0.42, 9.91, 18.74], [-4.4, 7.96, 18.89], [-3.16, 10.1, 17.43], [-1.91, 7.51, 17.34], [-1.53, 9.19, 17.59], [-3.17, 8.53, 17.88], [-0.83, 13.97, 27.09], [4.76, 6.01, 27.34], [5.45, 7.5, 27.64], [-1.08, 11.15, 27.43], [7.07, 8.24, 27.63], [6.22, 7.93, 26.14], [0.18, 11.84, 26.46], [1.3, 14.97, 26.35], [-2.94, 12.82, 26.39], [6.76, 6.86, 24.97], [-0.27, 12.77, 25.09], [0.3, 14.45, 25.05], [-1.96, 13.33, 25.07], [5.7, 8.96, 23.75], [-0.23, 15.53, 23.77], [-1.36, 12.22, 23.8], [5.65, 6.23, 23.77], [0.82, 13.3, 23.79], [-0.26, 12.75, 22.52], [6.78, 6.82, 22.52], [-1.93, 13.3, 22.52], [0.29, 14.42, 22.52], [0.23, 11.73, 21.27], [6.28, 7.83, 21.3], [-2.97, 12.77, 21.3], [1.34, 14.95, 21.32], [-0.81, 13.81, 20.28], [4.6, 5.73, 20.02], [5.22, 7.3, 20.03], [-7.35, 7.93, 20.02], [7.32, 8.35, 20.02], [6.09, 8.14, 18.57], [0.43, 11.42, 18.67], [1.17, 14.84, 18.85], [-2.8, 12.84, 18.79], [6.64, 7.0, 17.45], [-0.13, 12.75, 17.96], [-0.06, 14.34, 17.72], [-1.59, 13.49, 17.79], [-4.09, 4.19, 27.09], [1.5, 12.53, 27.34], [2.19, 14.02, 27.64], [3.81, 9.52, 27.43], [-4.34, 6.61, 27.63], [-5.19, 6.3, 26.14], [5.07, 10.21, 26.46], [-1.96, 5.19, 26.35], [1.95, 11.19, 26.39], [-4.65, 5.23, 24.97], [4.62, 11.14, 25.09], [-2.96, 4.67, 25.05], [2.93, 11.7, 25.07], [-5.71, 7.33, 23.75], [-3.49, 5.75, 23.77], [3.53, 10.59, 23.8], [2.39, 12.75, 23.77], [-2.44, 3.52, 23.79], [4.63, 11.12, 22.52], [-4.63, 5.19, 22.52], [2.96, 11.67, 22.52], [-2.97, 4.64, 22.52], [5.15, 10.09, 21.32], [-5.16, 6.23, 21.34], [1.9, 11.13, 21.34], [-1.9, 5.18, 21.34], [4.08, 12.22, 20.3], [1.38, 12.26, 20.06], [1.95, 13.84, 20.06], [-2.48, 6.29, 20.07], [-4.11, 6.7, 20.06], [-5.28, 6.48, 18.61], [5.27, 9.83, 18.61], [-2.16, 5.08, 18.87], [2.15, 11.23, 18.87], [-4.84, 5.38, 17.43], [4.84, 10.92, 17.43], [-3.37, 4.51, 17.84], [3.36, 11.79, 17.85], [2.43, 7.45, 27.09], [-0.13, 7.64, 27.34], [0.56, 9.13, 27.64], [2.18, 4.63, 27.43], [2.18, 9.87, 27.63], [1.33, 9.56, 26.14], [3.44, 5.32, 26.46], [4.56, 8.45, 26.35], [0.32, 6.3, 26.39], [1.87, 8.49, 24.97], [2.99, 6.25, 25.09], [3.56, 7.93, 25.05], [1.3, 6.8, 25.07], [0.81, 10.59, 23.75], [3.03, 9.01, 23.77], [1.9, 5.7, 23.8], [0.76, 7.86, 23.77], [4.08, 6.78, 23.79], [3.0, 6.23, 22.52], [1.89, 8.45, 22.52], [1.33, 6.78, 22.52], [3.55, 7.9, 22.52], [3.52, 5.21, 21.29], [1.38, 9.45, 21.3], [0.25, 6.27, 21.34], [4.61, 8.41, 21.31], [2.47, 7.33, 20.3], [-0.3, 7.37, 20.01], [0.31, 8.94, 20.01], [4.09, 9.58, 20.06], [2.46, 10.0, 20.07], [1.3, 9.74, 18.61], [3.64, 4.99, 18.58], [4.39, 8.35, 18.89], [0.41, 6.39, 18.74], [1.9, 8.8, 17.34], [3.15, 6.2, 17.44], [3.16, 7.78, 17.88], [1.53, 7.11, 17.59]], "largest_force_eV_per_A": 0.029}, "notes_on_the_results": {"warnings": ["HoAs has few states at its Fermi level, which its faces, strain or doping can therefore move, and it's calculated without spin–orbit coupling. On this k-mesh its slab shows a gap of 0.11 eV, within which that level is unsure, and the standard errors allow half of it."]}, "run_times": ["structure search with the learned potential PET-MAD and D3 (259 atoms): 669 s on 16 vCPUs (Intel Xeon).", "r²SCAN+rVV10 relaxation of a slab in our DFT code, 5 runs (64 to 259 atoms): 99 to 2,592 s each on 16 vCPUs (Intel Xeon).", "r²SCAN+rVV10 single point of a slab in our DFT code, 2 runs (259 atoms): 774 to 1,824 s each on 60 vCPUs (AMD EPYC, Intel Xeon).", "r²SCAN+rVV10 single point of a slab in our DFT code, 3 runs (64 to 195 atoms): 180 to 614 s each on 16 vCPUs (Intel Xeon)."]}